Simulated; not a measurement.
{"formula": "Pd3S4", "space_group": "Fd-3m", "property": "band gap", "method": {"name": "HSE06, without phonons or spin–orbit coupling", "program": "dft", "known_error": "In our tests HSE06 closed several narrow gaps, of up to 0.3 eV, and an optical one of 0.75 eV. A zero can also be false where the real crystal has a lower symmetry."}, "notes": ["The calculation keeps the crystal's symmetry, so it could miss a gap that needs orbitals or charges to order, or atoms to pair."], "structure": {"origin_choice": 2, "cell": {"a": 10.041}, "sites": [["Pd", "8a", 0.125, 0.125, 0.125], ["Pd", "16d", 0.5, 0.5, 0.5], ["S", "32e", 0.2601, 0.2601, 0.2601]], "relaxed_in": "r²SCAN", "starting_structure": "a calculated one from the Alexandria database"}, "values": {"band_gap_eV": 0.0}, "ground_state": {"method": "r²SCAN", "program": "dft", "energy_above_hull_meV_per_atom": 89, "band_gap_eV": 0.0, "magnetic_order": "none"}, "notes_on_the_results": {"notes": ["The valence and conduction bands overlap, by at least 0.27 eV."]}, "run_times": {"this_property": ["HSE06 single point with band energies (14 atoms, 4×4×4 k-mesh, bands at 2 k-points): 68 s on 16 vCPUs (AMD EPYC).", "HSE06 single point (14 atoms, 4×4×4 k-mesh): 26 s on 16 vCPUs (AMD EPYC).", "Together these used 25 vCPU-minutes."]}}